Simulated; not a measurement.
{"material": "amorphous Al₀.₆Mg₀.₄O₁.₁₁N₀.₁₂ on GaN", "family": "amorphous insulators on GaN and silicon carbide", "design": {"channel": "GaN", "host": "Al", "guest": "Mg", "share": 0.4, "nitrogen": 0.1}, "what": "one periodic stack of amorphous Al₀.₆Mg₀.₄O₁.₁₁N₀.₁₂ and GaN(0001), with two interfaces", "formula": "Al36Ga120Mg24H18N128O75", "method": "Quenched from the melt with the learned potential PET-MAD, and partly relaxed in r²SCAN with the channel's inner planes held. The barriers use this stack's line-up, HSE06 edges for the channel, and dielectric-dependent PBE0 edges for the vibrating glass. The channel is two mirrored halves, whose backs are capped with hydrogen and face each other across a gap.", "check_against_measurements": {"summary": "Barriers for holes were compared with 18 photoemission values from three groups, mostly of simple oxides on GaN. A change of insulator within one group's values was 0.63 eV off, against 1.03 eV for predicting no change, but among the metal oxides alone it was hardly better than predicting no change. Barriers for electrons failed the same check (1.6 eV off, no better than no change), and oxynitrides, the interface's own dipole and the other properties are unchecked.", "properties": {"barrier for holes": {"bar": "missed, with an error in a change of 0.63 eV, where 0.5 was allowed and predicting no change gives 1.03", "least_change_taken_as_resolved": "0.65 eV"}}, "failed": {"barrier for electrons": "an error in a change of 1.63 eV, against a bar of 0.50 and 1.60 for predicting no change"}}, "known_limit": "Against 12 measured cases on GaN and SiC, ten of this method's conduction edges were within about 0.8 eV, as often high as low. MgO's was about 3 eV too low, and that of an oxide of Al and Ti 1.5 eV too high. So a change in the barrier for electrons between insulators was no better than predicting none.", "caveats": ["By our own rule, a cell is partly crystallised if its cations' strongest Bragg peak is over half a perfect crystal's. Glassy ones have 0.15 to 0.4 of it, and some lie between.", "The hybrid's gaps of these glasses can miss those of real films by about 2 eV either way. Silica's is 9.9 eV against a measured 8.9 (Afanas'ev and Stesmans, 2000), and MgO's barriers on GaN are 2.3 eV for holes and 0.1 for electrons, against a measured 1.2 and 2.8 (Supardan and colleagues, 2019)."], "against_photoemission": "This very pair wasn't compared. In the check's Al₂O₃ on GaN, the insulator's conduction edge over the channel's valence edge is 0.13 eV above the median of 3 series of measurements (whose values span 0.8 eV), and the barrier for holes is within 0.1 eV of the median of 2 series of measurements (whose values span 0.8 eV). In the check's Al₀.₆₄Ti₀.₃₆O₁.₆₈ on GaN, the insulator's conduction edge over the channel's valence edge is 1.55 eV above one group's measured value, and the barrier for holes is 0.66 eV above one group's measured value. Nitrogen moves the valence edge, and this design may miss by another amount.", "quench_ps": 13.8, "partly_crystallised": false, "strongest_bragg_peak_of_the_cations": 0.303, "barriers_ev": {"electrons": 2.326, "holes": 0.427}, "r2scan_gap_at_one_k_point_ev": 0.887, "largest_force_left_ev_angstrom": 0.051, "structure_from_learned_potential": {"lattice_angstrom": [[9.567, 5.524, 0.0], [-9.567, 5.524, 0.0], [0.0, 0.0, 47.296]], "sites_fractional": [["Ga", 0.0031, 0.5038, 0.5943], ["Ga", 0.1699, 0.833, 0.5949], ["Ga", 0.005, 0.0021, 0.5946], ["Ga", 0.173, 0.3363, 0.5912], ["Ga", 0.3355, 0.6689, 0.5912], ["Ga", 0.3342, 0.1695, 0.5942], ["Ga", 0.5028, 0.5048, 0.5893], ["Ga", 0.6732, 0.8312, 0.5927], ["Ga", 0.5075, 0.0022, 0.5951], ["Ga", 0.6689, 0.3373, 0.5922], ["Ga", 0.843, 0.6709, 0.5945], ["Ga", 0.8401, 0.1673, 0.5895], ["N", 0.168, 0.6686, 0.5796], ["N", 0.3386, 0.0012, 0.5822], ["N", 0.1685, 0.1671, 0.579], ["N", 0.336, 0.5041, 0.5777], ["N", 0.5058, 0.8359, 0.5804], ["N", 0.5016, 0.3344, 0.5794], ["N", 0.675, 0.668, 0.5785], ["N", 0.8375, 0.9986, 0.5792], ["N", 0.6702, 0.1692, 0.5797], ["N", 0.8374, 0.5017, 0.58], ["N", 0.0078, 0.8375, 0.58], ["N", 0.0053, 0.339, 0.5794], ["Ga", 0.1661, 0.6671, 0.5383], ["Ga", 0.3337, 0.9998, 0.5394], ["Ga", 0.1665, 0.1659, 0.5382], ["Ga", 0.3333, 0.5004, 0.5371], ["Ga", 0.5013, 0.8342, 0.5385], ["Ga", 0.4998, 0.3326, 0.538], ["Ga", 0.6688, 0.6674, 0.5377], ["Ga", 0.8343, 0.999, 0.538], ["Ga", 0.6663, 0.1667, 0.5382], ["Ga", 0.8341, 0.5008, 0.5385], ["Ga", 0.001, 0.8339, 0.5388], ["Ga", 0.0012, 0.3352, 0.538], ["N", 0.0, 0.5, 0.5248], ["N", 0.1667, 0.8333, 0.5248], ["N", 0.0, 0.0, 0.5248], ["N", 0.1667, 0.3333, 0.5248], ["N", 0.3333, 0.6667, 0.5248], ["N", 0.3333, 0.1667, 0.5248], ["N", 0.5, 0.5, 0.5248], ["N", 0.6667, 0.8333, 0.5248], ["N", 0.5, 0.0, 0.5248], ["N", 0.6667, 0.3333, 0.5248], ["N", 0.8333, 0.6667, 0.5248], ["N", 0.8333, 0.1667, 0.5248], ["Ga", 0.0, 0.5, 0.4834], ["Ga", 0.1667, 0.8333, 0.4834], ["Ga", 0.0, 0.0, 0.4834], ["Ga", 0.1667, 0.3333, 0.4834], ["Ga", 0.3333, 0.6667, 0.4834], ["Ga", 0.3333, 0.1667, 0.4834], ["Ga", 0.5, 0.5, 0.4834], ["Ga", 0.6667, 0.8333, 0.4834], ["Ga", 0.5, 0.0, 0.4834], ["Ga", 0.6667, 0.3333, 0.4834], ["Ga", 0.8333, 0.6667, 0.4834], ["Ga", 0.8333, 0.1667, 0.4834], ["N", 0.1667, 0.6667, 0.4699], ["N", 0.3333, 1.0, 0.4699], ["N", 0.1667, 0.1667, 0.4699], ["N", 0.3333, 0.5, 0.4699], ["N", 0.5, 0.8333, 0.4699], ["N", 0.5, 0.3333, 0.4699], ["N", 0.6667, 0.6667, 0.4699], ["N", 0.8333, 1.0, 0.4699], ["N", 0.6667, 0.1667, 0.4699], ["N", 0.8333, 0.5, 0.4699], ["N", 0.0, 0.8333, 0.4699], ["N", 1.0, 0.3333, 0.4699], ["Ga", 0.1667, 0.6667, 0.4285], ["Ga", 0.3333, 1.0, 0.4285], ["Ga", 0.1667, 0.1667, 0.4285], ["Ga", 0.3333, 0.5, 0.4285], ["Ga", 0.5, 0.8333, 0.4285], ["Ga", 0.5, 0.3333, 0.4285], ["Ga", 0.6667, 0.6667, 0.4285], ["Ga", 0.8333, 1.0, 0.4285], ["Ga", 0.6667, 0.1667, 0.4285], ["Ga", 0.8333, 0.5, 0.4285], ["Ga", 0.0, 0.8333, 0.4285], ["Ga", 1.0, 0.3333, 0.4285], ["N", 0.0, 0.5, 0.415], ["N", 0.1667, 0.8333, 0.415], ["N", 0.0, 0.0, 0.415], ["N", 0.1667, 0.3333, 0.415], ["N", 0.3333, 0.6667, 0.415], ["N", 0.3333, 0.1667, 0.415], ["N", 0.5, 0.5, 0.415], ["N", 0.6667, 0.8333, 0.415], ["N", 0.5, 0.0, 0.415], ["N", 0.6667, 0.3333, 0.415], ["N", 0.8333, 0.6667, 0.415], ["N", 0.8333, 0.1667, 0.415], ["Ga", 0.0, 0.5, 0.3736], ["Ga", 0.1667, 0.8333, 0.3736], ["Ga", 0.0, 0.0, 0.3736], ["Ga", 0.1667, 0.3333, 0.3736], ["Ga", 0.3333, 0.6667, 0.3736], ["Ga", 0.3333, 0.1667, 0.3736], ["Ga", 0.5, 0.5, 0.3736], ["Ga", 0.6667, 0.8333, 0.3736], ["Ga", 0.5, 0.0, 0.3736], ["Ga", 0.6667, 0.3333, 0.3736], ["Ga", 0.8333, 0.6667, 0.3736], ["Ga", 0.8333, 0.1667, 0.3736], ["N", 0.1667, 0.6667, 0.36], ["N", 0.3333, 1.0, 0.36], ["N", 0.1667, 0.1667, 0.36], ["N", 0.3333, 0.5, 0.36], ["N", 0.5, 0.8333, 0.36], ["N", 0.5, 0.3333, 0.36], ["N", 0.6667, 0.6667, 0.36], ["N", 0.8333, 1.0, 0.36], ["N", 0.6667, 0.1667, 0.36], ["N", 0.8333, 0.5, 0.36], ["N", 0.0, 0.8333, 0.36], ["N", 1.0, 0.3333, 0.36], ["H", 0.3333, 1.0, 0.3385], ["H", 0.1667, 0.1667, 0.3385], ["H", 0.3333, 0.5, 0.3385], ["H", 0.5, 0.8333, 0.3385], ["H", 0.6667, 0.6667, 0.3385], ["H", 0.6667, 0.1667, 0.3385], ["H", 0.8333, 0.5, 0.3385], ["H", 0.0, 0.8333, 0.3385], ["H", 1.0, 0.3333, 0.3385], ["Ga", 0.0041, 0.5018, 0.9971], ["Ga", 0.1588, 0.8295, 0.9992], ["Ga", 0.9879, 0.987, 0.9973], ["Ga", 0.1647, 0.3337, 0.9996], ["Ga", 0.3311, 0.6658, 0.0016], ["Ga", 0.3309, 0.1648, 0.0069], ["Ga", 0.4951, 0.4995, 0.0008], ["Ga", 0.66, 0.83, 0.9986], ["Ga", 0.4984, 0.0047, 1.0], ["Ga", 0.6712, 0.3342, 0.9992], ["Ga", 0.826, 0.6644, 0.0023], ["Ga", 0.8307, 0.1635, 0.0008], ["N", 0.1648, 0.6655, 0.0142], ["N", 0.3298, 0.9978, 0.0141], ["N", 0.1594, 0.1604, 0.0116], ["N", 0.3287, 0.4968, 0.0144], ["N", 0.4986, 0.8367, 0.0128], ["N", 0.5008, 0.3327, 0.0126], ["N", 0.6589, 0.666, 0.0147], ["N", 0.8282, 0.9946, 0.0126], ["N", 0.6659, 0.1671, 0.014], ["N", 0.8349, 0.5001, 0.0131], ["N", 0.9942, 0.8314, 0.0143], ["N", 0.9977, 0.3314, 0.013], ["Ga", 0.1656, 0.6659, 0.0548], ["Ga", 0.3328, 0.9974, 0.0557], ["Ga", 0.1633, 0.1656, 0.055], ["Ga", 0.3326, 0.4997, 0.0553], ["Ga", 0.5005, 0.8339, 0.0546], ["Ga", 0.5025, 0.3351, 0.0554], ["Ga", 0.666, 0.6675, 0.0554], ["Ga", 0.8326, 0.9987, 0.0544], ["Ga", 0.6668, 0.1668, 0.055], ["Ga", 0.8348, 0.5001, 0.0545], ["Ga", 0.9999, 0.8336, 0.055], ["Ga", 0.9996, 0.3341, 0.0544], ["N", 0.0, 0.5, 0.0684], ["N", 0.1667, 0.8333, 0.0684], ["N", 0.0, 0.0, 0.0684], ["N", 0.1667, 0.3333, 0.0684], ["N", 0.3333, 0.6667, 0.0684], ["N", 0.3333, 0.1667, 0.0684], ["N", 0.5, 0.5, 0.0684], ["N", 0.6667, 0.8333, 0.0684], ["N", 0.5, 0.0, 0.0684], ["N", 0.6667, 0.3333, 0.0684], ["N", 0.8333, 0.6667, 0.0684], ["N", 0.8333, 0.1667, 0.0684], ["Ga", 0.0, 0.5, 0.1098], ["Ga", 0.1667, 0.8333, 0.1098], ["Ga", 0.0, 0.0, 0.1098], ["Ga", 0.1667, 0.3333, 0.1098], ["Ga", 0.3333, 0.6667, 0.1098], ["Ga", 0.3333, 0.1667, 0.1098], ["Ga", 0.5, 0.5, 0.1098], ["Ga", 0.6667, 0.8333, 0.1098], ["Ga", 0.5, 0.0, 0.1098], ["Ga", 0.6667, 0.3333, 0.1098], ["Ga", 0.8333, 0.6667, 0.1098], ["Ga", 0.8333, 0.1667, 0.1098], ["N", 0.1667, 0.6667, 0.1234], ["N", 0.3333, 1.0, 0.1234], ["N", 0.1667, 0.1667, 0.1234], ["N", 0.3333, 0.5, 0.1234], ["N", 0.5, 0.8333, 0.1234], ["N", 0.5, 0.3333, 0.1234], ["N", 0.6667, 0.6667, 0.1234], ["N", 0.8333, 1.0, 0.1234], ["N", 0.6667, 0.1667, 0.1234], ["N", 0.8333, 0.5, 0.1234], ["N", 0.0, 0.8333, 0.1234], ["N", 1.0, 0.3333, 0.1234], ["Ga", 0.1667, 0.6667, 0.1647], ["Ga", 0.3333, 1.0, 0.1647], ["Ga", 0.1667, 0.1667, 0.1647], ["Ga", 0.3333, 0.5, 0.1647], ["Ga", 0.5, 0.8333, 0.1647], ["Ga", 0.5, 0.3333, 0.1647], ["Ga", 0.6667, 0.6667, 0.1647], ["Ga", 0.8333, 1.0, 0.1647], ["Ga", 0.6667, 0.1667, 0.1647], ["Ga", 0.8333, 0.5, 0.1647], ["Ga", 0.0, 0.8333, 0.1647], ["Ga", 1.0, 0.3333, 0.1647], ["N", 0.0, 0.5, 0.1783], ["N", 0.1667, 0.8333, 0.1783], ["N", 0.0, 0.0, 0.1783], ["N", 0.1667, 0.3333, 0.1783], ["N", 0.3333, 0.6667, 0.1783], ["N", 0.3333, 0.1667, 0.1783], ["N", 0.5, 0.5, 0.1783], ["N", 0.6667, 0.8333, 0.1783], ["N", 0.5, 0.0, 0.1783], ["N", 0.6667, 0.3333, 0.1783], ["N", 0.8333, 0.6667, 0.1783], ["N", 0.8333, 0.1667, 0.1783], ["Ga", 0.0, 0.5, 0.2197], ["Ga", 0.1667, 0.8333, 0.2197], ["Ga", 0.0, 0.0, 0.2197], ["Ga", 0.1667, 0.3333, 0.2197], ["Ga", 0.3333, 0.6667, 0.2197], ["Ga", 0.3333, 0.1667, 0.2197], ["Ga", 0.5, 0.5, 0.2197], ["Ga", 0.6667, 0.8333, 0.2197], ["Ga", 0.5, 0.0, 0.2197], ["Ga", 0.6667, 0.3333, 0.2197], ["Ga", 0.8333, 0.6667, 0.2197], ["Ga", 0.8333, 0.1667, 0.2197], ["N", 0.1667, 0.6667, 0.2332], ["N", 0.3333, 1.0, 0.2332], ["N", 0.1667, 0.1667, 0.2332], ["N", 0.3333, 0.5, 0.2332], ["N", 0.5, 0.8333, 0.2332], ["N", 0.5, 0.3333, 0.2332], ["N", 0.6667, 0.6667, 0.2332], ["N", 0.8333, 1.0, 0.2332], ["N", 0.6667, 0.1667, 0.2332], ["N", 0.8333, 0.5, 0.2332], ["N", 0.0, 0.8333, 0.2332], ["N", 1.0, 0.3333, 0.2332], ["H", 0.3333, 1.0, 0.2548], ["H", 0.1667, 0.1667, 0.2548], ["H", 0.3333, 0.5, 0.2548], ["H", 0.5, 0.8333, 0.2548], ["H", 0.6667, 0.6667, 0.2548], ["H", 0.6667, 0.1667, 0.2548], ["H", 0.8333, 0.5, 0.2548], ["H", 0.0, 0.8333, 0.2548], ["H", 1.0, 0.3333, 0.2548], ["Al", 0.1524, 0.2639, 0.8234], ["O", 0.6311, 0.9975, 0.9208], ["O", 0.4547, 0.6707, 0.9133], ["O", 0.0284, 0.1997, 0.6704], ["Mg", 0.4899, 0.3552, 0.6513], ["Al", 0.3399, 0.512, 0.6483], ["O", 0.8131, 0.9784, 0.8875], ["O", 0.308, 0.3943, 0.8356], ["Al", 0.7569, 0.9209, 0.7872], ["N", 0.0243, 0.5067, 0.9568], ["Al", 0.7937, 0.548, 0.725], ["O", 0.5486, 0.5954, 0.8575], ["Al", 0.5307, 0.2498, 0.8533], ["O", 0.6615, 0.3651, 0.8757], ["O", 0.5635, 0.0724, 0.7101], ["O", 0.6004, 0.8185, 0.767], ["Mg", 0.5452, 0.766, 0.834], ["O", 0.5794, 0.6091, 0.8043], ["O", 0.7402, 0.9945, 0.6756], ["O", 0.9687, 0.9716, 0.9574], ["Al", 0.2001, 0.0399, 0.8494], ["Mg", 0.9696, 0.7806, 0.9431], ["Al", 0.8318, 0.4219, 0.7799], ["Al", 0.6775, 0.1586, 0.9442], ["Mg", 0.0441, 0.0149, 0.7822], ["O", 0.3296, 0.1949, 0.6323], ["Mg", 0.7818, 0.5879, 0.8864], ["O", 0.2793, 0.1271, 0.9283], ["O", 0.7016, 0.3303, 0.9605], ["O", 0.2954, 0.5988, 0.7755], ["O", 0.7253, 0.1515, 0.866], ["O", 0.5068, 0.036, 0.961], ["O", 0.5248, 0.3382, 0.8217], ["O", 0.9132, 0.5416, 0.6977], ["O", 0.2142, 0.1462, 0.6863], ["Al", 0.9618, 0.1555, 0.7434], ["O", 0.5113, 0.1035, 0.8318], ["O", 0.6539, 0.6126, 0.9117], ["Al", 0.2802, 0.9539, 0.7611], ["O", 0.3348, 0.6698, 0.9623], ["Mg", 0.9393, 0.3923, 0.7281], ["N", 0.0147, 0.0077, 0.6351], ["O", 0.5534, 0.0169, 0.6341], ["O", 0.1229, 0.0872, 0.8784], ["O", 0.8432, 0.8146, 0.7848], ["Mg", 0.7733, 0.6711, 0.8202], ["Al", 0.9552, 0.7353, 0.7758], ["O", 0.2219, 0.9451, 0.7247], ["N", 0.8709, 0.5825, 0.7981], ["Mg", 0.2459, 0.4333, 0.7539], ["Mg", 0.013, 0.3497, 0.6528], ["Al", 0.4972, 0.559, 0.8928], ["O", 0.7888, 0.2648, 0.6741], ["O", 0.1225, 0.8873, 0.7795], ["O", 0.6485, 0.5713, 0.7307], ["O", 0.4234, 0.8294, 0.8103], ["O", 0.7143, 0.9414, 0.8213], ["Al", 0.8883, 0.0559, 0.6528], ["O", 0.9389, 0.4462, 0.8668], ["Mg", 0.64, 0.6613, 0.7651], ["Mg", 0.3777, 0.9242, 0.7116], ["N", 0.8483, 0.6788, 0.6344], ["Al", 0.533, 0.2057, 0.7996], ["O", 0.8215, 0.1519, 0.9613], ["O", 0.8456, 0.1697, 0.6292], ["O", 0.3514, 0.5298, 0.7209], ["Mg", 0.517, 0.5407, 0.6999], ["O", 0.2255, 0.5562, 0.881], ["Al", 0.3966, 0.9143, 0.8392], ["Al", 0.482, 0.8185, 0.9375], ["Al", 0.177, 0.659, 0.6506], ["O", 0.8073, 0.3003, 0.9186], ["O", 0.6833, 0.8129, 0.6319], ["Al", 0.3491, 0.7248, 0.89], ["O", 0.5024, 0.5291, 0.6283], ["O", 0.2524, 0.7457, 0.6886], ["O", 0.648, 0.5255, 0.6716], ["Al", 0.3178, 0.6257, 0.6961], ["Mg", 0.0679, 0.7376, 0.7084], ["O", 0.4944, 0.5146, 0.9624], ["Al", 0.007, 0.8387, 0.648], ["Mg", 0.3319, 0.4873, 0.9402], ["O", 0.0233, 0.8581, 0.685], ["O", 0.1105, 0.535, 0.826], ["O", 0.1384, 0.0973, 0.8199], ["O", 0.8199, 0.1726, 0.7295], ["Mg", 0.126, 0.1461, 0.9429], ["O", 0.3212, 0.6607, 0.6306], ["O", 0.0451, 0.0556, 0.7362], ["Mg", 0.9732, 0.6005, 0.837], ["Al", 0.6556, 0.9848, 0.8826], ["Al", 0.7285, 0.1184, 0.6977], ["O", 0.1702, 0.3285, 0.9604], ["O", 0.9386, 0.6968, 0.74], ["Al", 0.789, 0.3158, 0.8815], ["Al", 0.1855, 0.6891, 0.9467], ["Al", 0.6753, 0.6516, 0.6444], ["O", 0.0393, 0.2596, 0.8531], ["O", 0.7615, 0.3926, 0.7426], ["Al", 0.9826, 0.1227, 0.8809], ["N", 0.3196, 0.8081, 0.92], ["O", 0.7968, 0.6699, 0.9643], ["Al", 0.1329, 0.4925, 0.7925], ["Al", 0.4806, 0.4745, 0.8284], ["O", 0.0009, 0.4583, 0.7676], ["O", 0.64, 0.8122, 0.9571], ["O", 0.3637, 0.8571, 0.7514], ["Mg", 0.7149, 0.1207, 0.8237], ["O", 0.1484, 0.8021, 0.6354], ["Mg", 0.1922, 0.3142, 0.6975], ["N", 0.4851, 0.8566, 0.866], ["O", 0.6633, 0.3229, 0.6323], ["Al", 0.8548, 0.4628, 0.9397], ["O", 0.0856, 0.3222, 0.7295], ["O", 0.0099, 0.1847, 0.9162], ["O", 0.8988, 0.6072, 0.9188], ["O", 0.141, 0.3322, 0.7901], ["O", 0.0119, 0.5134, 0.6348], ["N", 0.7073, 0.241, 0.7908], ["O", 0.1873, 0.5065, 0.672], ["Al", 0.6964, 0.1853, 0.6428], ["Al", 0.1772, 0.1791, 0.6509], ["O", 0.9004, 0.078, 0.7765], ["Mg", 0.5648, 0.8592, 0.6547], ["O", 0.3661, 0.1725, 0.8676], ["Al", 0.2926, 0.2132, 0.8963], ["Al", 0.4232, 0.7769, 0.7755], ["O", 0.1921, 0.3504, 0.63], ["Al", 0.1181, 0.0066, 0.7083], ["Mg", 0.8212, 0.0011, 0.9332], ["Mg", 0.64, 0.1788, 0.7483], ["Mg", 0.9956, 0.3155, 0.9416], ["Mg", 0.8189, 0.4992, 0.6595], ["Al", 0.0953, 0.4476, 0.8584], ["O", 0.36, 0.392, 0.9041], ["O", 0.8746, 0.6866, 0.8536], ["O", 0.4711, 0.6788, 0.6752], ["N", 0.1523, 0.8257, 0.9606], ["O", 0.2354, 0.9056, 0.8441], ["O", 0.4222, 0.1183, 0.7712], ["Al", 0.6468, 0.6494, 0.9472], ["O", 0.3611, 0.3997, 0.6728], ["Mg", 0.3172, 0.9752, 0.9378]]}, "structure_after_r2scan": {"lattice_angstrom": [[9.567, 5.524, 0.0], [-9.567, 5.524, 0.0], [0.0, 0.0, 47.296]], "sites_fractional": [["Ga", 0.0025, 0.503, 0.5945], ["Ga", 0.1691, 0.8318, 0.5953], ["Ga", 0.0047, 0.0016, 0.5949], ["Ga", 0.1725, 0.3357, 0.5914], ["Ga", 0.3346, 0.6679, 0.5914], ["Ga", 0.3337, 0.1689, 0.5944], ["Ga", 0.5019, 0.5037, 0.5895], ["Ga", 0.672, 0.83, 0.5929], ["Ga", 0.5072, 0.0014, 0.5952], ["Ga", 0.6688, 0.3363, 0.5925], ["Ga", 0.8421, 0.6704, 0.5946], ["Ga", 0.8398, 0.1667, 0.5899], ["N", 0.1673, 0.6679, 0.5797], ["N", 0.3381, 0.0004, 0.5823], ["N", 0.1683, 0.1668, 0.579], ["N", 0.3355, 0.5035, 0.5777], ["N", 0.505, 0.8351, 0.5804], ["N", 0.5016, 0.3338, 0.5795], ["N", 0.6739, 0.6671, 0.5785], ["N", 0.8367, 0.9979, 0.5794], ["N", 0.6702, 0.1684, 0.5797], ["N", 0.837, 0.501, 0.5801], ["N", 0.0077, 0.837, 0.58], ["N", 0.0048, 0.3382, 0.5795], ["Ga", 0.166, 0.667, 0.5385], ["Ga", 0.3336, 0.9996, 0.5396], ["Ga", 0.1664, 0.1659, 0.5384], ["Ga", 0.3332, 0.5004, 0.5373], ["Ga", 0.5012, 0.8342, 0.5387], ["Ga", 0.4998, 0.3326, 0.5382], ["Ga", 0.6687, 0.6674, 0.5379], ["Ga", 0.8343, 0.9989, 0.5382], ["Ga", 0.6663, 0.1667, 0.5383], ["Ga", 0.8342, 0.5008, 0.5388], ["Ga", 0.0011, 0.834, 0.539], ["Ga", 0.0012, 0.3352, 0.5382], ["N", 0.0, 0.5, 0.5248], ["N", 0.1667, 0.8333, 0.5248], ["N", 0.0, 0.0, 0.5248], ["N", 0.1667, 0.3333, 0.5248], ["N", 0.3333, 0.6667, 0.5248], ["N", 0.3333, 0.1667, 0.5248], ["N", 0.5, 0.5, 0.5248], ["N", 0.6667, 0.8333, 0.5248], ["N", 0.5, 0.0, 0.5248], ["N", 0.6667, 0.3333, 0.5248], ["N", 0.8333, 0.6667, 0.5248], ["N", 0.8333, 0.1667, 0.5248], ["Ga", 0.0, 0.5, 0.4834], ["Ga", 0.1667, 0.8333, 0.4834], ["Ga", 0.0, 0.0, 0.4834], ["Ga", 0.1667, 0.3333, 0.4834], ["Ga", 0.3333, 0.6667, 0.4834], ["Ga", 0.3333, 0.1667, 0.4834], ["Ga", 0.5, 0.5, 0.4834], ["Ga", 0.6667, 0.8333, 0.4834], ["Ga", 0.5, 0.0, 0.4834], ["Ga", 0.6667, 0.3333, 0.4834], ["Ga", 0.8333, 0.6667, 0.4834], ["Ga", 0.8333, 0.1667, 0.4834], ["N", 0.1667, 0.6667, 0.4699], ["N", 0.3333, 1.0, 0.4699], ["N", 0.1667, 0.1667, 0.4699], ["N", 0.3333, 0.5, 0.4699], ["N", 0.5, 0.8333, 0.4699], ["N", 0.5, 0.3333, 0.4699], ["N", 0.6667, 0.6667, 0.4699], ["N", 0.8333, 1.0, 0.4699], ["N", 0.6667, 0.1667, 0.4699], ["N", 0.8333, 0.5, 0.4699], ["N", 0.0, 0.8333, 0.4699], ["N", 1.0, 0.3333, 0.4699], ["Ga", 0.1667, 0.6667, 0.4285], ["Ga", 0.3333, 1.0, 0.4285], ["Ga", 0.1667, 0.1667, 0.4285], ["Ga", 0.3333, 0.5, 0.4285], ["Ga", 0.5, 0.8333, 0.4285], ["Ga", 0.5, 0.3333, 0.4285], ["Ga", 0.6667, 0.6667, 0.4285], ["Ga", 0.8333, 1.0, 0.4285], ["Ga", 0.6667, 0.1667, 0.4285], ["Ga", 0.8333, 0.5, 0.4285], ["Ga", 0.0, 0.8333, 0.4285], ["Ga", 1.0, 0.3333, 0.4285], ["N", 0.0, 0.5, 0.415], ["N", 0.1667, 0.8333, 0.415], ["N", 0.0, 0.0, 0.415], ["N", 0.1667, 0.3333, 0.415], ["N", 0.3333, 0.6667, 0.415], ["N", 0.3333, 0.1667, 0.415], ["N", 0.5, 0.5, 0.415], ["N", 0.6667, 0.8333, 0.415], ["N", 0.5, 0.0, 0.415], ["N", 0.6667, 0.3333, 0.415], ["N", 0.8333, 0.6667, 0.415], ["N", 0.8333, 0.1667, 0.415], ["Ga", 0.0, 0.5, 0.3736], ["Ga", 0.1667, 0.8333, 0.3736], ["Ga", 0.0, 0.0, 0.3736], ["Ga", 0.1667, 0.3333, 0.3736], ["Ga", 0.3333, 0.6667, 0.3736], ["Ga", 0.3333, 0.1667, 0.3736], ["Ga", 0.5, 0.5, 0.3736], ["Ga", 0.6667, 0.8333, 0.3736], ["Ga", 0.5, 0.0, 0.3736], ["Ga", 0.6667, 0.3333, 0.3736], ["Ga", 0.8333, 0.6667, 0.3736], ["Ga", 0.8333, 0.1667, 0.3736], ["N", 0.1667, 0.6667, 0.36], ["N", 0.3333, 1.0, 0.36], ["N", 0.1667, 0.1667, 0.36], ["N", 0.3333, 0.5, 0.36], ["N", 0.5, 0.8333, 0.36], ["N", 0.5, 0.3333, 0.36], ["N", 0.6667, 0.6667, 0.36], ["N", 0.8333, 1.0, 0.36], ["N", 0.6667, 0.1667, 0.36], ["N", 0.8333, 0.5, 0.36], ["N", 0.0, 0.8333, 0.36], ["N", 1.0, 0.3333, 0.36], ["H", 0.3333, 1.0, 0.3385], ["H", 0.1667, 0.1667, 0.3385], ["H", 0.3333, 0.5, 0.3385], ["H", 0.5, 0.8333, 0.3385], ["H", 0.6667, 0.6667, 0.3385], ["H", 0.6667, 0.1667, 0.3385], ["H", 0.8333, 0.5, 0.3385], ["H", 0.0, 0.8333, 0.3385], ["H", 1.0, 0.3333, 0.3385], ["Ga", 0.0035, 0.502, 0.997], ["Ga", 0.1576, 0.8289, 0.9992], ["Ga", 0.9872, 0.9873, 0.9974], ["Ga", 0.1639, 0.334, 0.9995], ["Ga", 0.3307, 0.6662, 0.0014], ["Ga", 0.3305, 0.1646, 0.0061], ["Ga", 0.4945, 0.4998, 0.0007], ["Ga", 0.6593, 0.8301, 0.9984], ["Ga", 0.4977, 0.0056, 0.9999], ["Ga", 0.671, 0.3347, 0.9991], ["Ga", 0.8251, 0.6651, 0.0021], ["Ga", 0.8296, 0.1634, 0.0008], ["N", 0.1644, 0.6654, 0.0143], ["N", 0.329, 0.9978, 0.0142], ["N", 0.1594, 0.1609, 0.0119], ["N", 0.3283, 0.4972, 0.0143], ["N", 0.4984, 0.8374, 0.0128], ["N", 0.5002, 0.3329, 0.0127], ["N", 0.6579, 0.6664, 0.0147], ["N", 0.8273, 0.9946, 0.0127], ["N", 0.6654, 0.1677, 0.0142], ["N", 0.8346, 0.5011, 0.0131], ["N", 0.9933, 0.8317, 0.0144], ["N", 0.9968, 0.3313, 0.0131], ["Ga", 0.1655, 0.6658, 0.0547], ["Ga", 0.3328, 0.9977, 0.0555], ["Ga", 0.1634, 0.1656, 0.0548], ["Ga", 0.3325, 0.4998, 0.0551], ["Ga", 0.5005, 0.834, 0.0544], ["Ga", 0.5022, 0.335, 0.0551], ["Ga", 0.666, 0.6677, 0.0552], ["Ga", 0.8324, 0.9986, 0.0542], ["Ga", 0.6668, 0.1669, 0.0549], ["Ga", 0.8349, 0.5004, 0.0543], ["Ga", 0.9995, 0.8335, 0.0548], ["Ga", 0.9995, 0.3341, 0.0542], ["N", 0.0, 0.5, 0.0684], ["N", 0.1667, 0.8333, 0.0684], ["N", 0.0, 0.0, 0.0684], ["N", 0.1667, 0.3333, 0.0684], ["N", 0.3333, 0.6667, 0.0684], ["N", 0.3333, 0.1667, 0.0684], ["N", 0.5, 0.5, 0.0684], ["N", 0.6667, 0.8333, 0.0684], ["N", 0.5, 0.0, 0.0684], ["N", 0.6667, 0.3333, 0.0684], ["N", 0.8333, 0.6667, 0.0684], ["N", 0.8333, 0.1667, 0.0684], ["Ga", 0.0, 0.5, 0.1098], ["Ga", 0.1667, 0.8333, 0.1098], ["Ga", 0.0, 0.0, 0.1098], ["Ga", 0.1667, 0.3333, 0.1098], ["Ga", 0.3333, 0.6667, 0.1098], ["Ga", 0.3333, 0.1667, 0.1098], ["Ga", 0.5, 0.5, 0.1098], ["Ga", 0.6667, 0.8333, 0.1098], ["Ga", 0.5, 0.0, 0.1098], ["Ga", 0.6667, 0.3333, 0.1098], ["Ga", 0.8333, 0.6667, 0.1098], ["Ga", 0.8333, 0.1667, 0.1098], ["N", 0.1667, 0.6667, 0.1234], ["N", 0.3333, 1.0, 0.1234], ["N", 0.1667, 0.1667, 0.1234], ["N", 0.3333, 0.5, 0.1234], ["N", 0.5, 0.8333, 0.1234], ["N", 0.5, 0.3333, 0.1234], ["N", 0.6667, 0.6667, 0.1234], ["N", 0.8333, 1.0, 0.1234], ["N", 0.6667, 0.1667, 0.1234], ["N", 0.8333, 0.5, 0.1234], ["N", 0.0, 0.8333, 0.1234], ["N", 1.0, 0.3333, 0.1234], ["Ga", 0.1667, 0.6667, 0.1647], ["Ga", 0.3333, 1.0, 0.1647], ["Ga", 0.1667, 0.1667, 0.1647], ["Ga", 0.3333, 0.5, 0.1647], ["Ga", 0.5, 0.8333, 0.1647], ["Ga", 0.5, 0.3333, 0.1647], ["Ga", 0.6667, 0.6667, 0.1647], ["Ga", 0.8333, 1.0, 0.1647], ["Ga", 0.6667, 0.1667, 0.1647], ["Ga", 0.8333, 0.5, 0.1647], ["Ga", 0.0, 0.8333, 0.1647], ["Ga", 1.0, 0.3333, 0.1647], ["N", 0.0, 0.5, 0.1783], ["N", 0.1667, 0.8333, 0.1783], ["N", 0.0, 0.0, 0.1783], ["N", 0.1667, 0.3333, 0.1783], ["N", 0.3333, 0.6667, 0.1783], ["N", 0.3333, 0.1667, 0.1783], ["N", 0.5, 0.5, 0.1783], ["N", 0.6667, 0.8333, 0.1783], ["N", 0.5, 0.0, 0.1783], ["N", 0.6667, 0.3333, 0.1783], ["N", 0.8333, 0.6667, 0.1783], ["N", 0.8333, 0.1667, 0.1783], ["Ga", 0.0, 0.5, 0.2197], ["Ga", 0.1667, 0.8333, 0.2197], ["Ga", 0.0, 0.0, 0.2197], ["Ga", 0.1667, 0.3333, 0.2197], ["Ga", 0.3333, 0.6667, 0.2197], ["Ga", 0.3333, 0.1667, 0.2197], ["Ga", 0.5, 0.5, 0.2197], ["Ga", 0.6667, 0.8333, 0.2197], ["Ga", 0.5, 0.0, 0.2197], ["Ga", 0.6667, 0.3333, 0.2197], ["Ga", 0.8333, 0.6667, 0.2197], ["Ga", 0.8333, 0.1667, 0.2197], ["N", 0.1667, 0.6667, 0.2332], ["N", 0.3333, 1.0, 0.2332], ["N", 0.1667, 0.1667, 0.2332], ["N", 0.3333, 0.5, 0.2332], ["N", 0.5, 0.8333, 0.2332], ["N", 0.5, 0.3333, 0.2332], ["N", 0.6667, 0.6667, 0.2332], ["N", 0.8333, 1.0, 0.2332], ["N", 0.6667, 0.1667, 0.2332], ["N", 0.8333, 0.5, 0.2332], ["N", 0.0, 0.8333, 0.2332], ["N", 1.0, 0.3333, 0.2332], ["H", 0.3333, 1.0, 0.2548], ["H", 0.1667, 0.1667, 0.2548], ["H", 0.3333, 0.5, 0.2548], ["H", 0.5, 0.8333, 0.2548], ["H", 0.6667, 0.6667, 0.2548], ["H", 0.6667, 0.1667, 0.2548], ["H", 0.8333, 0.5, 0.2548], ["H", 0.0, 0.8333, 0.2548], ["H", 1.0, 0.3333, 0.2548], ["Al", 0.1478, 0.2597, 0.8239], ["O", 0.6271, 0.9961, 0.9212], ["O", 0.452, 0.669, 0.9133], ["O", 0.0296, 0.1999, 0.6708], ["Mg", 0.4879, 0.3524, 0.6519], ["Al", 0.3383, 0.5101, 0.6485], ["O", 0.8091, 0.976, 0.8881], ["O", 0.3029, 0.3876, 0.8367], ["Al", 0.7527, 0.9168, 0.7875], ["N", 0.0232, 0.5061, 0.9568], ["Al", 0.7913, 0.5441, 0.7251], ["O", 0.5437, 0.5921, 0.8575], ["Al", 0.5263, 0.2468, 0.8534], ["O", 0.6561, 0.3602, 0.8764], ["O", 0.5603, 0.0665, 0.7101], ["O", 0.5956, 0.815, 0.7674], ["Mg", 0.5406, 0.7636, 0.834], ["O", 0.5721, 0.604, 0.8043], ["O", 0.74, 0.9916, 0.6756], ["O", 0.9664, 0.9723, 0.9578], ["Al", 0.1968, 0.0367, 0.8502], ["Mg", 0.9672, 0.7802, 0.9428], ["Al", 0.8275, 0.4172, 0.7797], ["Al", 0.675, 0.1585, 0.9442], ["Mg", 0.039, 0.0093, 0.7833], ["O", 0.3292, 0.1942, 0.6324], ["Mg", 0.7788, 0.5845, 0.8864], ["O", 0.2774, 0.1278, 0.9289], ["O", 0.7024, 0.3313, 0.9608], ["O", 0.2907, 0.5954, 0.7761], ["O", 0.7218, 0.1483, 0.8661], ["O", 0.5051, 0.0411, 0.9614], ["O", 0.5206, 0.3352, 0.8221], ["O", 0.9106, 0.5398, 0.6974], ["O", 0.2135, 0.1414, 0.6865], ["Al", 0.9597, 0.1514, 0.7441], ["O", 0.5068, 0.1009, 0.832], ["O", 0.6506, 0.6105, 0.9117], ["Al", 0.2754, 0.9509, 0.7616], ["O", 0.3329, 0.6698, 0.9624], ["Mg", 0.9364, 0.3868, 0.7284], ["N", 0.0143, 0.0071, 0.6353], ["O", 0.5539, 0.0156, 0.6341], ["O", 0.1196, 0.085, 0.8793], ["O", 0.8379, 0.8098, 0.785], ["Mg", 0.7674, 0.6651, 0.8202], ["Al", 0.9503, 0.7303, 0.776], ["O", 0.2179, 0.9406, 0.725], ["N", 0.8645, 0.5766, 0.798], ["Mg", 0.2448, 0.4302, 0.7546], ["Mg", 0.0123, 0.3491, 0.6533], ["Al", 0.4942, 0.5574, 0.8927], ["O", 0.7859, 0.259, 0.6747], ["O", 0.1176, 0.8825, 0.7799], ["O", 0.6457, 0.5666, 0.7307], ["O", 0.4179, 0.827, 0.8106], ["O", 0.71, 0.9382, 0.8215], ["Al", 0.8897, 0.0568, 0.6533], ["O", 0.9349, 0.4446, 0.8677], ["Mg", 0.636, 0.6573, 0.7652], ["Mg", 0.3742, 0.9198, 0.7123], ["N", 0.8462, 0.6784, 0.6343], ["Al", 0.529, 0.203, 0.7997], ["O", 0.8185, 0.1512, 0.9615], ["O", 0.846, 0.1696, 0.6295], ["O", 0.3489, 0.5265, 0.7212], ["Mg", 0.515, 0.5374, 0.7003], ["O", 0.2196, 0.5532, 0.8817], ["Al", 0.3926, 0.9123, 0.8394], ["Al", 0.4792, 0.8159, 0.9371], ["Al", 0.1753, 0.6565, 0.651], ["O", 0.8042, 0.2982, 0.9187], ["O", 0.6777, 0.8084, 0.6319], ["Al", 0.3444, 0.7226, 0.8899], ["O", 0.5001, 0.5258, 0.6284], ["O", 0.2519, 0.7429, 0.6889], ["O", 0.6452, 0.5237, 0.6715], ["Al", 0.3152, 0.6214, 0.6963], ["Mg", 0.0646, 0.734, 0.709], ["O", 0.4925, 0.5155, 0.9625], ["Al", 0.0054, 0.8372, 0.6483], ["Mg", 0.3296, 0.4867, 0.94], ["O", 0.0203, 0.8545, 0.6851], ["O", 0.1036, 0.5283, 0.8263], ["O", 0.1331, 0.0929, 0.8209], ["O", 0.8182, 0.1674, 0.7297], ["Mg", 0.1227, 0.1454, 0.9428], ["O", 0.3183, 0.6578, 0.6306], ["O", 0.0414, 0.0517, 0.736], ["Mg", 0.966, 0.5946, 0.8367], ["Al", 0.6513, 0.9819, 0.8827], ["Al", 0.7259, 0.1128, 0.6982], ["O", 0.1678, 0.3277, 0.9606], ["O", 0.935, 0.693, 0.7402], ["Al", 0.7844, 0.3121, 0.8816], ["Al", 0.1835, 0.6884, 0.9464], ["Al", 0.6724, 0.6494, 0.6444], ["O", 0.0341, 0.2564, 0.8535], ["O", 0.7588, 0.3876, 0.7421], ["Al", 0.9786, 0.1199, 0.881], ["N", 0.3173, 0.8073, 0.9202], ["O", 0.7945, 0.6718, 0.9644], ["Al", 0.1279, 0.4874, 0.7928], ["Al", 0.4746, 0.4705, 0.8285], ["O", 0.9962, 0.4514, 0.7678], ["O", 0.6368, 0.811, 0.9573], ["O", 0.3598, 0.8547, 0.752], ["Mg", 0.7108, 0.1172, 0.8235], ["O", 0.1462, 0.7991, 0.6355], ["Mg", 0.1907, 0.3073, 0.6986], ["N", 0.4809, 0.8549, 0.8664], ["O", 0.6646, 0.3216, 0.6323], ["Al", 0.8534, 0.4614, 0.9394], ["O", 0.0842, 0.3181, 0.7302], ["O", 0.0058, 0.1832, 0.9163], ["O", 0.8958, 0.6064, 0.9191], ["O", 0.1387, 0.3283, 0.7906], ["O", 0.0104, 0.5117, 0.6348], ["N", 0.7025, 0.2369, 0.7907], ["O", 0.1858, 0.5053, 0.6718], ["Al", 0.6961, 0.1836, 0.6433], ["Al", 0.1782, 0.1794, 0.6514], ["O", 0.8971, 0.0735, 0.777], ["Mg", 0.563, 0.8567, 0.6552], ["O", 0.3628, 0.169, 0.8683], ["Al", 0.2904, 0.2124, 0.8966], ["Al", 0.4186, 0.7734, 0.776], ["O", 0.1911, 0.3492, 0.63], ["Al", 0.1149, 0.0023, 0.7085], ["Mg", 0.8183, 0.0014, 0.933], ["Mg", 0.6368, 0.1744, 0.7485], ["Mg", 0.9931, 0.3148, 0.9413], ["Mg", 0.8177, 0.4998, 0.6596], ["Al", 0.0898, 0.4444, 0.8589], ["O", 0.3582, 0.3908, 0.9046], ["O", 0.8694, 0.6824, 0.8536], ["O", 0.4675, 0.6738, 0.675], ["N", 0.1496, 0.8243, 0.9608], ["O", 0.2312, 0.9017, 0.8455], ["O", 0.4149, 0.1166, 0.7715], ["Al", 0.6445, 0.6491, 0.9469], ["O", 0.3564, 0.3951, 0.6728], ["Mg", 0.3151, 0.975, 0.9376]]}, "definitions": "The barrier for holes is the channel's valence edge less the insulator's, and that for electrons is the insulator's conduction edge less the channel's. By our own rule, the glass's valence edge passes over one filled level for every 20 anions, which in oxides usually puts it 0.2 to 0.7 eV under the highest, and with nitrogen can put it further. Its conduction edge passes over up to as many empty levels that are spread over fewer than ten atoms.", "run_times": ["r²SCAN and HSE06 on the channel's crystal (4 atoms): 11 s on 16 vCPUs (Intel Xeon).", "melt, quench and vibrations of the glass with PET-MAD, 6 runs (130 atoms): 2,244 to 2,586 s each on 4 vCPUs (AMD EPYC).", "r²SCAN relaxation of the glass in the DFT code, 6 runs (130 atoms): 217 to 1,119 s each on 16 vCPUs (Intel Xeon).", "levels of the glass in the DFT code, once with HSE06 and twice with dielectric-dependent PBE0, 6 runs (130 atoms): 269 to 366 s each on 16 vCPUs (Intel Xeon).", "melt and quench of the insulator on the channel with PET-MAD, 10 runs (311 atoms): 1,454 to 2,115 s each on 16 vCPUs (AMD EPYC).", "r²SCAN relaxation of the stack in the DFT code, 10 runs (401 atoms): 315 to 1,125 s each on 16 vCPUs (Intel Xeon)."]}